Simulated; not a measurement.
{"formula": "MnMoO4", "space_group": "C2/m", "property": "infrared spectrum", "method": {"name": "r²SCAN+U (U = 1.7 eV on Mn and 2.7 eV on Mo), from the harmonic vibrations at Γ and the Born charges, with those charges from Berry phases, and with the electronic permittivity in HSE06", "program": "dft", "known_error": "In our tests of r²SCAN on 200 measured infrared and Raman lines of 41 crystals, half of the frequencies were within 1.6% and nine in ten within 7%, soft ones worst, but no intensity was compared with a measurement; none of those tests was on a magnet."}, "notes": ["In our tests HSE06's electronic permittivity was 5% below the measured one in MnO, and 7 to 25% below PBEsol+U's in four oxides.", "By symmetry, the optical modes are 19Ag + 17Bg, seen in Raman spectra alone; and 14Au + 19Bu, seen in infrared spectra alone.", "Only a few kinds of bond are examined in naming a mode's motion, so it may also stretch others.", "The lines are at their harmonic, transverse frequencies. Stability away from Γ wasn't calculated. Intensities are areas, averaged over directions and for a mole of the formula as it's written. A relative one has the largest as 100, and is null where symmetry forbids the line. Brackets give the direction of the field that is absorbed. Only the main shares of the kinetic energy are given.", "The remaining notes are on the crystal's structure and ground state.", "A real form can lie above another if it is made at high pressure or temperature. DFT can also misrank two forms, as r²SCAN puts rutile above anatase, and hcp Co above bcc.", "In our tests on oxides of divalent Mn or Ni, the gap in r²SCAN with a U was mostly too narrow, by up to 1.8 eV.", "r²SCAN+U can choose the wrong magnetic order, or give one to a crystal that really has none."], "caution": "Some of these results are doubtful; see the notes after them.", "values": {"infrared_active_lines": 33, "strongest_line_cm-1": 707, "its_intensity_km_per_mol": 896, "total_intensity_km_per_mol": 4167, "highest_polar_longitudinal_frequency_cm-1": 992, "lines": [{"frequency_cm-1": 20, "symmetry": "Bg", "relative_intensity": null, "raman_active": true, "kinetic_energy": "O 66%, Mn 19%", "motion": "turns MoO₄ groups"}, {"frequency_cm-1": 46, "symmetry": "Bg", "relative_intensity": null, "raman_active": true, "kinetic_energy": "O 55%, Mo 36%", "motion": "shifts MoO₄ groups"}, {"frequency_cm-1": 65, "symmetry": "Au (∥ b)", "relative_intensity": 0, "raman_active": false, "kinetic_energy": "Mo 52%, O 31%, Mn 16%", "motion": "shifts MoO₄ groups"}, {"frequency_cm-1": 68, "symmetry": "Bg", "relative_intensity": null, "raman_active": true, "kinetic_energy": "O 52%, Mo 32%, Mn 15%"}, {"frequency_cm-1": 71, "symmetry": "Bu (⊥ b)", "relative_intensity": 0, "raman_active": false, "kinetic_energy": "Mo 49%, O 26%, Mn 25%", "motion": "shifts MoO₄ groups"}, {"frequency_cm-1": 73, "symmetry": "Ag", "relative_intensity": null, "raman_active": true, "kinetic_energy": "Mo 50%, O 34%, Mn 16%", "motion": "shifts MoO₄ groups"}, {"frequency_cm-1": 87, "symmetry": "Bg", "relative_intensity": null, "raman_active": true, "kinetic_energy": "O 51%, Mo 36%", "motion": "shifts MoO₄ groups"}, {"frequency_cm-1": 98, "symmetry": "Bg", "relative_intensity": null, "raman_active": true, "kinetic_energy": "O 59%, Mn 27%", "motion": "turns MoO₄ groups"}, {"frequency_cm-1": 100, "symmetry": "Ag", "relative_intensity": null, "raman_active": true, "kinetic_energy": "Mo 43%, Mn 35%, O 22%", "motion": "shifts MoO₄ groups"}, {"frequency_cm-1": 102, "symmetry": "Au (∥ b)", "relative_intensity": 0, "raman_active": false, "kinetic_energy": "O 95%", "motion": "turns MoO₄ groups"}, {"frequency_cm-1": 121, "symmetry": "Bu (⊥ b)", "relative_intensity": 0, "raman_active": false, "kinetic_energy": "O 51%, Mo 40%", "motion": "shifts MoO₄ groups"}, {"frequency_cm-1": 125, "symmetry": "Bg", "relative_intensity": null, "raman_active": true, "kinetic_energy": "O 63%, Mn 33%", "motion": "turns MoO₄ groups"}, {"frequency_cm-1": 133, "symmetry": "Ag", "relative_intensity": null, "raman_active": true, "kinetic_energy": "Mo 47%, Mn 27%, O 26%", "motion": "shifts MoO₄ groups"}, {"frequency_cm-1": 152, "symmetry": "Bu (⊥ b)", "relative_intensity": 0, "raman_active": false, "kinetic_energy": "Mn 54%, O 37%"}, {"frequency_cm-1": 153, "symmetry": "Bu (⊥ b)", "relative_intensity": 9, "raman_active": false, "kinetic_energy": "Mn 48%, O 41%"}, {"frequency_cm-1": 153, "symmetry": "Au (∥ b)", "relative_intensity": 4, "raman_active": false, "kinetic_energy": "O 63%, Mn 33%"}, {"frequency_cm-1": 153, "symmetry": "Ag", "relative_intensity": null, "raman_active": true, "kinetic_energy": "O 63%, Mn 29%", "motion": "turns MoO₄ groups"}, {"frequency_cm-1": 155, "symmetry": "Ag", "relative_intensity": null, "raman_active": true, "kinetic_energy": "O 60%, Mn 32%"}, {"frequency_cm-1": 156, "symmetry": "Bg", "relative_intensity": null, "raman_active": true, "kinetic_energy": "O 47%, Mn 43%"}, {"frequency_cm-1": 171, "symmetry": "Au (∥ b)", "relative_intensity": 5, "raman_active": false, "kinetic_energy": "O 57%, Mn 40%"}, {"frequency_cm-1": 190, "symmetry": "Bu (⊥ b)", "relative_intensity": 4, "raman_active": false, "kinetic_energy": "O 77%, Mn 19%", "motion": "turns MoO₄ groups"}, {"frequency_cm-1": 211, "symmetry": "Bg", "relative_intensity": null, "raman_active": true, "kinetic_energy": "Mn 58%, O 34%", "motion": "stretches Mn–O"}, {"frequency_cm-1": 213, "symmetry": "Au (∥ b)", "relative_intensity": 6, "raman_active": false, "kinetic_energy": "O 46%, Mn 43%", "motion": "stretches Mn–O"}, {"frequency_cm-1": 216, "symmetry": "Bu (⊥ b)", "relative_intensity": 6, "raman_active": false, "kinetic_energy": "Mn 63%, O 30%", "motion": "stretches Mn–O"}, {"frequency_cm-1": 230, "symmetry": "Ag", "relative_intensity": null, "raman_active": true, "kinetic_energy": "Mn 47%, O 30%, Mo 23%", "motion": "stretches Mn–O"}, {"frequency_cm-1": 231, "symmetry": "Bg", "relative_intensity": null, "raman_active": true, "kinetic_energy": "Mn 47%, O 35%, Mo 18%", "motion": "stretches Mn–O"}, {"frequency_cm-1": 237, "symmetry": "Bu (⊥ b)", "relative_intensity": 23, "raman_active": false, "kinetic_energy": "Mn 61%, O 28%", "motion": "stretches Mn–O"}, {"frequency_cm-1": 244, "symmetry": "Au (∥ b)", "relative_intensity": 7, "raman_active": false, "kinetic_energy": "O 56%, Mn 35%", "motion": "stretches Mn–O"}, {"frequency_cm-1": 244, "symmetry": "Ag", "relative_intensity": null, "raman_active": true, "kinetic_energy": "Mn 70%, Mo 16%", "motion": "stretches Mn–O"}, {"frequency_cm-1": 245, "symmetry": "Bg", "relative_intensity": null, "raman_active": true, "kinetic_energy": "O 52%, Mn 26%, Mo 22%", "motion": "stretches Mn–O"}, {"frequency_cm-1": 253, "symmetry": "Bu (⊥ b)", "relative_intensity": 6, "raman_active": false, "kinetic_energy": "O 44%, Mn 37%, Mo 19%", "motion": "stretches Mn–O"}, {"frequency_cm-1": 263, "symmetry": "Ag", "relative_intensity": null, "raman_active": true, "kinetic_energy": "O 48%, Mn 38%", "motion": "stretches Mn–O"}, {"frequency_cm-1": 274, "symmetry": "Bu (⊥ b)", "relative_intensity": 0, "raman_active": false, "kinetic_energy": "O 75%, Mo 16%", "motion": "bends MoO₄ groups"}, {"frequency_cm-1": 275, "symmetry": "Au (∥ b)", "relative_intensity": 2, "raman_active": false, "kinetic_energy": "O 90%", "motion": "bends MoO₄ groups"}, {"frequency_cm-1": 279, "symmetry": "Ag", "relative_intensity": null, "raman_active": true, "kinetic_energy": "O 87%", "motion": "bends MoO₄ groups"}, {"frequency_cm-1": 283, "symmetry": "Bu (⊥ b)", "relative_intensity": 1, "raman_active": false, "kinetic_energy": "O 67%, Mn 17%, Mo 16%", "motion": "stretches Mn–O"}, {"frequency_cm-1": 290, "symmetry": "Au (∥ b)", "relative_intensity": 0, "raman_active": false, "kinetic_energy": "O 95%", "motion": "bends MoO₄ groups"}, {"frequency_cm-1": 295, "symmetry": "Bg", "relative_intensity": null, "raman_active": true, "kinetic_energy": "O 77%, Mo 18%", "motion": "bends MoO₄ groups"}, {"frequency_cm-1": 300, "symmetry": "Bu (⊥ b)", "relative_intensity": 2, "raman_active": false, "kinetic_energy": "O 82%, Mo 17%", "motion": "bends MoO₄ groups"}, {"frequency_cm-1": 322, "symmetry": "Ag", "relative_intensity": null, "raman_active": true, "kinetic_energy": "O 95%", "motion": "bends MoO₄ groups"}, {"frequency_cm-1": 326, "symmetry": "Bg", "relative_intensity": null, "raman_active": true, "kinetic_energy": "O 91%", "motion": "bends MoO₄ groups"}, {"frequency_cm-1": 334, "symmetry": "Ag", "relative_intensity": null, "raman_active": true, "kinetic_energy": "O 94%", "motion": "bends MoO₄ groups"}, {"frequency_cm-1": 336, "symmetry": "Bu (⊥ b)", "relative_intensity": 8, "raman_active": false, "kinetic_energy": "O 88%", "motion": "bends MoO₄ groups"}, {"frequency_cm-1": 338, "symmetry": "Au (∥ b)", "relative_intensity": 0, "raman_active": false, "kinetic_energy": "O 85%", "motion": "bends MoO₄ groups"}, {"frequency_cm-1": 339, "symmetry": "Au (∥ b)", "relative_intensity": 2, "raman_active": false, "kinetic_energy": "O 98%", "motion": "bends MoO₄ groups"}, {"frequency_cm-1": 344, "symmetry": "Bg", "relative_intensity": null, "raman_active": true, "kinetic_energy": "O 91%", "motion": "bends MoO₄ groups"}, {"frequency_cm-1": 351, "symmetry": "Ag", "relative_intensity": null, "raman_active": true, "kinetic_energy": "O 94%", "motion": "bends MoO₄ groups"}, {"frequency_cm-1": 359, "symmetry": "Bu (⊥ b)", "relative_intensity": 2, "raman_active": false, "kinetic_energy": "O 87%", "motion": "bends MoO₄ groups"}, {"frequency_cm-1": 359, "symmetry": "Ag", "relative_intensity": null, "raman_active": true, "kinetic_energy": "O 97%", "motion": "bends MoO₄ groups"}, {"frequency_cm-1": 366, "symmetry": "Bg", "relative_intensity": null, "raman_active": true, "kinetic_energy": "O 91%", "motion": "bends MoO₄ groups"}, {"frequency_cm-1": 381, "symmetry": "Au (∥ b)", "relative_intensity": 16, "raman_active": false, "kinetic_energy": "O 90%", "motion": "bends MoO₄ groups"}, {"frequency_cm-1": 388, "symmetry": "Bu (⊥ b)", "relative_intensity": 20, "raman_active": false, "kinetic_energy": "O 88%", "motion": "bends MoO₄ groups"}, {"frequency_cm-1": 397, "symmetry": "Ag", "relative_intensity": null, "raman_active": true, "kinetic_energy": "O 93%", "motion": "bends MoO₄ groups"}, {"frequency_cm-1": 707, "symmetry": "Bu (⊥ b)", "relative_intensity": 100, "raman_active": false, "kinetic_energy": "O 79%, Mo 21%", "motion": "stretches Mo–O antisymmetrically"}, {"frequency_cm-1": 736, "symmetry": "Ag", "relative_intensity": null, "raman_active": true, "kinetic_energy": "O 82%, Mo 18%", "motion": "stretches Mo–O antisymmetrically"}, {"frequency_cm-1": 745, "symmetry": "Bg", "relative_intensity": null, "raman_active": true, "kinetic_energy": "O 77%, Mo 23%", "motion": "stretches Mo–O antisymmetrically"}, {"frequency_cm-1": 786, "symmetry": "Au (∥ b)", "relative_intensity": 27, "raman_active": false, "kinetic_energy": "O 85%, Mo 15%", "motion": "stretches Mo–O antisymmetrically"}, {"frequency_cm-1": 789, "symmetry": "Bu (⊥ b)", "relative_intensity": 28, "raman_active": false, "kinetic_energy": "O 80%, Mo 20%", "motion": "stretches Mo–O antisymmetrically"}, {"frequency_cm-1": 819, "symmetry": "Ag", "relative_intensity": null, "raman_active": true, "kinetic_energy": "O 86%", "motion": "stretches Mo–O antisymmetrically"}, {"frequency_cm-1": 850, "symmetry": "Bg", "relative_intensity": null, "raman_active": true, "kinetic_energy": "O 80%, Mo 20%", "motion": "stretches Mo–O antisymmetrically"}, {"frequency_cm-1": 860, "symmetry": "Bu (⊥ b)", "relative_intensity": 45, "raman_active": false, "kinetic_energy": "O 81%, Mo 19%", "motion": "stretches Mo–O antisymmetrically"}, {"frequency_cm-1": 883, "symmetry": "Ag", "relative_intensity": null, "raman_active": true, "kinetic_energy": "O 83%, Mo 17%", "motion": "stretches Mo–O antisymmetrically"}, {"frequency_cm-1": 884, "symmetry": "Bg", "relative_intensity": null, "raman_active": true, "kinetic_energy": "O 79%, Mo 21%", "motion": "stretches Mo–O antisymmetrically"}, {"frequency_cm-1": 911, "symmetry": "Bu (⊥ b)", "relative_intensity": 55, "raman_active": false, "kinetic_energy": "O 83%, Mo 17%", "motion": "stretches Mo–O antisymmetrically"}, {"frequency_cm-1": 914, "symmetry": "Au (∥ b)", "relative_intensity": 15, "raman_active": false, "kinetic_energy": "O 88%", "motion": "stretches Mo–O"}, {"frequency_cm-1": 928, "symmetry": "Au (∥ b)", "relative_intensity": 56, "raman_active": false, "kinetic_energy": "O 91%", "motion": "stretches Mo–O"}, {"frequency_cm-1": 935, "symmetry": "Ag", "relative_intensity": null, "raman_active": true, "kinetic_energy": "O 95%", "motion": "stretches Mo–O"}, {"frequency_cm-1": 946, "symmetry": "Bu (⊥ b)", "relative_intensity": 15, "raman_active": false, "kinetic_energy": "O 97%", "motion": "stretches Mo–O"}, {"frequency_cm-1": 951, "symmetry": "Ag", "relative_intensity": null, "raman_active": true, "kinetic_energy": "O 97%", "motion": "stretches Mo–O"}]}, "structure": {"cell": {"a": 10.531, "b": 9.528, "c": 7.174, "beta": 106.48}, "sites": [["Mn", "4g", 0, 0.1835, 0], ["Mn", "4i", 0.2058, 0, 0.3628], ["Mo", "4h", 0, 0.2501, 0.5], ["Mo", "4i", 0.2696, 0, 0.9057], ["O", "4i", 0.1424, 0, 0.0367], ["O", "4i", 0.1995, 0, 0.652], ["O", "8j", 0.0419, 0.1531, 0.3094], ["O", "8j", 0.1361, 0.348, 0.03], ["O", "8j", 0.1378, 0.3539, 0.6073]], "relaxed_in": "r²SCAN+U (U = 1.7 eV on Mn and 2.7 eV on Mo)", "starting_structure": "a measured one from the Crystallography Open Database"}, "ground_state": {"method": "r²SCAN+U", "program": "dft", "energy_above_hull_meV_per_atom": 17, "magnetic_order": "antiferromagnetic"}, "notes_on_the_results": {"notes": ["The Born charges, as means over directions and each element's atoms, are 2.90 for Mn, 4.08 for Mo and −1.74 for O. A line's dipole needn't follow from the mean Born charges, since their principal values run from −3.74 to −0.69 for O.", "The lowest vibration at Γ, at 20 cm⁻¹, is too near zero to tell whether the crystal would distort.", "The remaining notes are on the crystal's structure and ground state.", "The crystal lies 17 meV per atom above another structure of this formula, one from the Materials Project in space group P2/c."]}, "run_times": {"this_property": ["r²SCAN+U finite-difference Γ-point phonons with their ground state (48 atoms, 24 k-points, spin-polarised): 24 min on 16 vCPUs (AMD EPYC).", "r²SCAN+U single point with Berry-phase polarisation, 41 runs (48 atoms, 48 k-points, spin-polarised): 38 s to 3.0 min each on 16 vCPUs, summing to 47 min.", "HSE06 single point (48 atoms, 9 k-points, spin-polarised): 2.5 min on 16 vCPUs (Intel Xeon).", "HSE06 DFPT permittivity and Born charges with their ground state (48 atoms, 9 k-points, further k-points of its own for the field's response, spin-polarised): 30 min on 32 vCPUs (Intel Xeon).", "Together these used 35 vCPU-hours."]}}